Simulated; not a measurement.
{"material": "amorphous Hf₀.₈Al₀.₂O₁.₁₆N₀.₅ on 4H-SiC", "family": "amorphous insulators on GaN and silicon carbide", "design": {"channel": "4H-SiC", "host": "Hf", "guest": "Al", "share": 0.2, "nitrogen": 0.3}, "what": "one periodic stack of amorphous Hf₀.₈Al₀.₂O₁.₁₆N₀.₅ and 4H-SiC(0001), with two interfaces", "formula": "Al8Hf30C120H24N22O51Si120", "method": "Quenched from the melt with the learned potential PET-MAD, and partly relaxed in r²SCAN with the channel's inner planes held. The barriers use this stack's line-up, HSE06 edges for the channel, and dielectric-dependent PBE0 edges for the vibrating glass. The channel is two mirrored halves, whose backs are capped with hydrogen and face each other across a gap.", "check_against_measurements": {"summary": "Barriers for holes were compared with 18 photoemission values from three groups, mostly of simple oxides on GaN. A change of insulator within one group's values was 0.63 eV off, against 1.03 eV for predicting no change, but among the metal oxides alone it was hardly better than predicting no change. Barriers for electrons failed the same check (1.6 eV off, no better than no change), and oxynitrides, the interface's own dipole and the other properties are unchecked.", "properties": {"barrier for holes": {"bar": "missed, with an error in a change of 0.63 eV, where 0.5 was allowed and predicting no change gives 1.03", "least_change_taken_as_resolved": "0.65 eV"}}, "failed": {"barrier for electrons": "an error in a change of 1.63 eV, against a bar of 0.50 and 1.60 for predicting no change"}}, "known_limit": "Against 12 measured cases on GaN and SiC, ten of this method's conduction edges were within about 0.8 eV, as often high as low. MgO's was about 3 eV too low, and that of an oxide of Al and Ti 1.5 eV too high. So a change in the barrier for electrons between insulators was no better than predicting none.", "caveats": ["By our own rule, a cell is partly crystallised if its cations' strongest Bragg peak is over half a perfect crystal's. Glassy ones have 0.15 to 0.4 of it, and some lie between.", "The hybrid's gaps of these glasses can miss those of real films by about 2 eV either way. Silica's is 9.9 eV against a measured 8.9 (Afanas'ev and Stesmans, 2000), and MgO's barriers on GaN are 2.3 eV for holes and 0.1 for electrons, against a measured 1.2 and 2.8 (Supardan and colleagues, 2019)."], "against_photoemission": "This very pair wasn't compared. In the check's HfO₂ on 4H-SiC, the insulator's conduction edge over the channel's valence edge is 0.23 eV above one group's measured value, and the barrier for holes is 0.57 eV above one group's measured value. Nitrogen moves the valence edge, and this design may miss by another amount.", "quench_ps": 13.8, "partly_crystallised": false, "strongest_bragg_peak_of_the_cations": 0.293, "barriers_ev": {"electrons": 0.214, "holes": 0.969}, "r2scan_gap_at_one_k_point_ev": 1.124, "largest_force_left_ev_angstrom": 0.072, "structure_from_learned_potential": {"lattice_angstrom": [[9.228, 5.328, 0.0], [-9.228, 5.328, 0.0], [0.0, 0.0, 43.59]], "sites_fractional": [["Si", 0.0057, 0.5077, 0.6296], ["Si", 0.1697, 0.8406, 0.6274], ["Si", 0.9961, 0.0005, 0.6297], ["Si", 0.1676, 0.336, 0.63], ["Si", 0.3346, 0.6712, 0.629], ["Si", 0.3328, 0.1699, 0.6273], ["Si", 0.503, 0.506, 0.6305], ["Si", 0.6664, 0.8399, 0.6275], ["Si", 0.5001, 0.0058, 0.6286], ["Si", 0.6687, 0.338, 0.6322], ["Si", 0.8366, 0.67, 0.6295], ["Si", 0.8368, 0.1754, 0.6274], ["C", 0.1695, 0.6721, 0.614], ["C", 0.3354, 0.0061, 0.6134], ["C", 0.1649, 0.168, 0.615], ["C", 0.3348, 0.5021, 0.6155], ["C", 0.4994, 0.8381, 0.6139], ["C", 0.5025, 0.3383, 0.616], ["C", 0.6682, 0.6705, 0.6148], ["C", 0.8343, 0.006, 0.6139], ["C", 0.6683, 0.1733, 0.6146], ["C", 0.8339, 0.5017, 0.6156], ["C", 0.9998, 0.8368, 0.614], ["C", 0.0047, 0.34, 0.6146], ["Si", 0.167, 0.6673, 0.571], ["Si", 0.3337, 0.0009, 0.5705], ["Si", 0.1659, 0.1665, 0.5712], ["Si", 0.3336, 0.5001, 0.5715], ["Si", 0.4997, 0.8341, 0.5709], ["Si", 0.5012, 0.3347, 0.5716], ["Si", 0.6667, 0.6669, 0.5713], ["Si", 0.8336, 0.0009, 0.5708], ["Si", 0.6669, 0.1683, 0.5712], ["Si", 0.8329, 0.4997, 0.5717], ["Si", 0.9995, 0.8337, 0.571], ["Si", 0.0011, 0.3347, 0.5711], ["C", 0.1667, 0.5, 0.5566], ["C", 0.3333, 0.8333, 0.5566], ["C", 0.1667, 1.0, 0.5566], ["C", 0.3333, 0.3333, 0.5566], ["C", 0.5, 0.6667, 0.5566], ["C", 0.5, 0.1667, 0.5566], ["C", 0.6667, 0.5, 0.5566], ["C", 0.8333, 0.8333, 0.5566], ["C", 0.6667, 1.0, 0.5566], ["C", 0.8333, 0.3333, 0.5566], ["C", 0.0, 0.6667, 0.5566], ["C", 0.0, 0.1667, 0.5566], ["Si", 0.1667, 0.5, 0.5132], ["Si", 0.3333, 0.8333, 0.5132], ["Si", 0.1667, 1.0, 0.5132], ["Si", 0.3333, 0.3333, 0.5132], ["Si", 0.5, 0.6667, 0.5132], ["Si", 0.5, 0.1667, 0.5132], ["Si", 0.6667, 0.5, 0.5132], ["Si", 0.8333, 0.8333, 0.5132], ["Si", 0.6667, 1.0, 0.5132], ["Si", 0.8333, 0.3333, 0.5132], ["Si", 0.0, 0.6667, 0.5132], ["Si", 0.0, 0.1667, 0.5132], ["C", 0.1667, 0.6667, 0.4987], ["C", 0.3333, 0.0, 0.4987], ["C", 0.1667, 0.1667, 0.4987], ["C", 0.3333, 0.5, 0.4987], ["C", 0.5, 0.8333, 0.4987], ["C", 0.5, 0.3333, 0.4987], ["C", 0.6667, 0.6667, 0.4987], ["C", 0.8333, 0.0, 0.4987], ["C", 0.6667, 0.1667, 0.4987], ["C", 0.8333, 0.5, 0.4987], ["C", 0.0, 0.8333, 0.4987], ["C", 0.0, 0.3333, 0.4987], ["Si", 0.1667, 0.6667, 0.4554], ["Si", 0.3333, 0.0, 0.4554], ["Si", 0.1667, 0.1667, 0.4554], ["Si", 0.3333, 0.5, 0.4554], ["Si", 0.5, 0.8333, 0.4554], ["Si", 0.5, 0.3333, 0.4554], ["Si", 0.6667, 0.6667, 0.4554], ["Si", 0.8333, 0.0, 0.4554], ["Si", 0.6667, 0.1667, 0.4554], ["Si", 0.8333, 0.5, 0.4554], ["Si", 0.0, 0.8333, 0.4554], ["Si", 0.0, 0.3333, 0.4554], ["C", 1.0, 0.5, 0.4411], ["C", 0.1667, 0.8333, 0.4411], ["C", 0.0, 0.0, 0.4411], ["C", 0.1667, 0.3333, 0.4411], ["C", 0.3333, 0.6667, 0.4411], ["C", 0.3333, 0.1667, 0.4411], ["C", 0.5, 0.5, 0.4411], ["C", 0.6667, 0.8333, 0.4411], ["C", 0.5, 1.0, 0.4411], ["C", 0.6667, 0.3333, 0.4411], ["C", 0.8333, 0.6667, 0.4411], ["C", 0.8333, 0.1667, 0.4411], ["Si", 1.0, 0.5, 0.3976], ["Si", 0.1667, 0.8333, 0.3976], ["Si", 0.0, 0.0, 0.3976], ["Si", 0.1667, 0.3333, 0.3976], ["Si", 0.3333, 0.6667, 0.3976], ["Si", 0.3333, 0.1667, 0.3976], ["Si", 0.5, 0.5, 0.3976], ["Si", 0.6667, 0.8333, 0.3976], ["Si", 0.5, 1.0, 0.3976], ["Si", 0.6667, 0.3333, 0.3976], ["Si", 0.8333, 0.6667, 0.3976], ["Si", 0.8333, 0.1667, 0.3976], ["C", 0.1667, 0.6667, 0.3832], ["C", 0.3333, 0.0, 0.3832], ["C", 0.1667, 0.1667, 0.3832], ["C", 0.3333, 0.5, 0.3832], ["C", 0.5, 0.8333, 0.3832], ["C", 0.5, 0.3333, 0.3832], ["C", 0.6667, 0.6667, 0.3832], ["C", 0.8333, 0.0, 0.3832], ["C", 0.6667, 0.1667, 0.3832], ["C", 0.8333, 0.5, 0.3832], ["C", 0.0, 0.8333, 0.3832], ["C", 0.0, 0.3333, 0.3832], ["H", 0.1667, 0.6667, 0.3586], ["H", 0.3333, 0.0, 0.3586], ["H", 0.1667, 0.1667, 0.3586], ["H", 0.3333, 0.5, 0.3586], ["H", 0.5, 0.8333, 0.3586], ["H", 0.5, 0.3333, 0.3586], ["H", 0.6667, 0.6667, 0.3586], ["H", 0.8333, 0.0, 0.3586], ["H", 0.6667, 0.1667, 0.3586], ["H", 0.8333, 0.5, 0.3586], ["H", 0.0, 0.8333, 0.3586], ["H", 0.0, 0.3333, 0.3586], ["Si", 0.9993, 0.5025, 0.0002], ["Si", 0.1584, 0.8324, 0.9984], ["Si", 0.997, 0.0, 0.0007], ["Si", 0.1636, 0.3356, 0.0001], ["Si", 0.334, 0.6685, 0.0005], ["Si", 0.3315, 0.1691, 0.9994], ["Si", 0.4949, 0.4977, 0.9989], ["Si", 0.6638, 0.8358, 0.0016], ["Si", 0.4915, 0.9966, 0.9984], ["Si", 0.6641, 0.3336, 0.0009], ["Si", 0.8321, 0.6669, 0.0007], ["Si", 0.8323, 0.1667, 0.9996], ["C", 0.1666, 0.6694, 0.0141], ["C", 0.3273, 0.9996, 0.0135], ["C", 0.1644, 0.1684, 0.0144], ["C", 0.3318, 0.5005, 0.0146], ["C", 0.4967, 0.8346, 0.0152], ["C", 0.4985, 0.3352, 0.0146], ["C", 0.6622, 0.6649, 0.0138], ["C", 0.8313, 0.0008, 0.0151], ["C", 0.6621, 0.1638, 0.0137], ["C", 0.832, 0.5, 0.0153], ["C", 0.9969, 0.8344, 0.0153], ["C", 0.9979, 0.3347, 0.015], ["Si", 0.1669, 0.6675, 0.0574], ["Si", 0.332, 0.9997, 0.057], ["Si", 0.1663, 0.167, 0.0575], ["Si", 0.3331, 0.5, 0.0577], ["Si", 0.4992, 0.8339, 0.0579], ["Si", 0.4996, 0.3338, 0.0576], ["Si", 0.6661, 0.6658, 0.0575], ["Si", 0.8332, 0.0005, 0.0579], ["Si", 0.6656, 0.1657, 0.0572], ["Si", 0.8333, 0.5004, 0.058], ["Si", 0.9994, 0.8331, 0.0579], ["Si", 0.9997, 0.3336, 0.0577], ["C", 0.1667, 0.5, 0.0721], ["C", 0.3333, 0.8333, 0.0721], ["C", 0.1667, 1.0, 0.0721], ["C", 0.3333, 0.3333, 0.0721], ["C", 0.5, 0.6667, 0.0721], ["C", 0.5, 0.1667, 0.0721], ["C", 0.6667, 0.5, 0.0721], ["C", 0.8333, 0.8333, 0.0721], ["C", 0.6667, 1.0, 0.0721], ["C", 0.8333, 0.3333, 0.0721], ["C", 0.0, 0.6667, 0.0721], ["C", 0.0, 0.1667, 0.0721], ["Si", 0.1667, 0.5, 0.1155], ["Si", 0.3333, 0.8333, 0.1155], ["Si", 0.1667, 1.0, 0.1155], ["Si", 0.3333, 0.3333, 0.1155], ["Si", 0.5, 0.6667, 0.1155], ["Si", 0.5, 0.1667, 0.1155], ["Si", 0.6667, 0.5, 0.1155], ["Si", 0.8333, 0.8333, 0.1155], ["Si", 0.6667, 1.0, 0.1155], ["Si", 0.8333, 0.3333, 0.1155], ["Si", 0.0, 0.6667, 0.1155], ["Si", 0.0, 0.1667, 0.1155], ["C", 0.1667, 0.6667, 0.13], ["C", 0.3333, 0.0, 0.13], ["C", 0.1667, 0.1667, 0.13], ["C", 0.3333, 0.5, 0.13], ["C", 0.5, 0.8333, 0.13], ["C", 0.5, 0.3333, 0.13], ["C", 0.6667, 0.6667, 0.13], ["C", 0.8333, 0.0, 0.13], ["C", 0.6667, 0.1667, 0.13], ["C", 0.8333, 0.5, 0.13], ["C", 0.0, 0.8333, 0.13], ["C", 0.0, 0.3333, 0.13], ["Si", 0.1667, 0.6667, 0.1733], ["Si", 0.3333, 0.0, 0.1733], ["Si", 0.1667, 0.1667, 0.1733], ["Si", 0.3333, 0.5, 0.1733], ["Si", 0.5, 0.8333, 0.1733], ["Si", 0.5, 0.3333, 0.1733], ["Si", 0.6667, 0.6667, 0.1733], ["Si", 0.8333, 0.0, 0.1733], ["Si", 0.6667, 0.1667, 0.1733], ["Si", 0.8333, 0.5, 0.1733], ["Si", 0.0, 0.8333, 0.1733], ["Si", 0.0, 0.3333, 0.1733], ["C", 1.0, 0.5, 0.1876], ["C", 0.1667, 0.8333, 0.1876], ["C", 0.0, 0.0, 0.1876], ["C", 0.1667, 0.3333, 0.1876], ["C", 0.3333, 0.6667, 0.1876], ["C", 0.3333, 0.1667, 0.1876], ["C", 0.5, 0.5, 0.1876], ["C", 0.6667, 0.8333, 0.1876], ["C", 0.5, 1.0, 0.1876], ["C", 0.6667, 0.3333, 0.1876], ["C", 0.8333, 0.6667, 0.1876], ["C", 0.8333, 0.1667, 0.1876], ["Si", 1.0, 0.5, 0.2311], ["Si", 0.1667, 0.8333, 0.2311], ["Si", 0.0, 0.0, 0.2311], ["Si", 0.1667, 0.3333, 0.2311], ["Si", 0.3333, 0.6667, 0.2311], ["Si", 0.3333, 0.1667, 0.2311], ["Si", 0.5, 0.5, 0.2311], ["Si", 0.6667, 0.8333, 0.2311], ["Si", 0.5, 1.0, 0.2311], ["Si", 0.6667, 0.3333, 0.2311], ["Si", 0.8333, 0.6667, 0.2311], ["Si", 0.8333, 0.1667, 0.2311], ["C", 0.1667, 0.6667, 0.2455], ["C", 0.3333, 0.0, 0.2455], ["C", 0.1667, 0.1667, 0.2455], ["C", 0.3333, 0.5, 0.2455], ["C", 0.5, 0.8333, 0.2455], ["C", 0.5, 0.3333, 0.2455], ["C", 0.6667, 0.6667, 0.2455], ["C", 0.8333, 0.0, 0.2455], ["C", 0.6667, 0.1667, 0.2455], ["C", 0.8333, 0.5, 0.2455], ["C", 0.0, 0.8333, 0.2455], ["C", 0.0, 0.3333, 0.2455], ["H", 0.1667, 0.6667, 0.2701], ["H", 0.3333, 0.0, 0.2701], ["H", 0.1667, 0.1667, 0.2701], ["H", 0.3333, 0.5, 0.2701], ["H", 0.5, 0.8333, 0.2701], ["H", 0.5, 0.3333, 0.2701], ["H", 0.6667, 0.6667, 0.2701], ["H", 0.8333, 0.0, 0.2701], ["H", 0.6667, 0.1667, 0.2701], ["H", 0.8333, 0.5, 0.2701], ["H", 0.0, 0.8333, 0.2701], ["H", 0.0, 0.3333, 0.2701], ["N", 0.8593, 0.5321, 0.7215], ["N", 0.7429, 0.7005, 0.9215], ["Al", 0.7205, 0.254, 0.805], ["Hf", 0.8708, 0.3601, 0.6973], ["N", 0.2358, 0.0209, 0.782], ["Hf", 0.4342, 0.1843, 0.874], ["O", 0.1646, 0.3438, 0.9624], ["Hf", 0.9444, 0.2051, 0.7568], ["O", 0.9662, 0.5714, 0.8388], ["O", 0.6131, 0.3328, 0.8518], ["O", 0.1997, 0.2207, 0.9143], ["Hf", 0.2033, 0.1637, 0.8164], ["N", 0.7649, 0.1253, 0.7874], ["O", 0.5393, 0.865, 0.7204], ["O", 0.0275, 0.3402, 0.8001], ["N", 0.8478, 0.1753, 0.9607], ["O", 0.1655, 0.3197, 0.6679], ["N", 0.0114, 0.4055, 0.7374], ["N", 0.2771, 0.7736, 0.8396], ["Hf", 0.3746, 0.6961, 0.8726], ["O", 0.6068, 0.5317, 0.8123], ["N", 0.5253, 0.8607, 0.9055], ["N", 0.0148, 0.8344, 0.897], ["O", 0.2032, 0.5014, 0.8559], ["N", 0.3422, 0.3082, 0.8526], ["Al", 0.8189, 0.8271, 0.6832], ["O", 0.4911, 0.3475, 0.9047], ["Hf", 0.9964, 0.9407, 0.7602], ["Hf", 0.8132, 0.4208, 0.8688], ["Hf", 0.8307, 0.8189, 0.8825], ["O", 0.3477, 0.0072, 0.9033], ["N", 0.5648, 0.7001, 0.859], ["N", 0.0104, 0.5171, 0.6687], ["Al", 0.4808, 0.1647, 0.6849], ["O", 0.0824, 0.8881, 0.7243], ["O", 0.2985, 0.5716, 0.7892], ["O", 0.8825, 0.5134, 0.91], ["Hf", 0.0356, 0.697, 0.6921], ["Hf", 0.133, 0.552, 0.8167], ["O", 0.7145, 0.2271, 0.8987], ["O", 0.9019, 0.7431, 0.777], ["O", 0.1277, 0.8185, 0.9617], ["Hf", 0.3732, 0.9656, 0.8142], ["O", 0.5326, 0.185, 0.7976], ["Hf", 0.6645, 0.0161, 0.6889], ["Al", 0.3721, 0.3217, 0.9361], ["O", 0.0872, 0.6294, 0.7774], ["N", 0.6706, 0.8487, 0.6669], ["Hf", 0.99, 0.1419, 0.9344], ["Hf", 0.6717, 0.0364, 0.879], ["Hf", 0.1893, 0.846, 0.8774], ["Hf", 0.2141, 0.5752, 0.7461], ["Hf", 0.8271, 0.6269, 0.8142], ["O", 0.3325, 0.1707, 0.6664], ["Hf", 0.1848, 0.325, 0.8769], ["Hf", 0.4888, 0.675, 0.6954], ["Hf", 0.1533, 0.1555, 0.6909], ["O", 0.6737, 0.3395, 0.9638], ["Hf", 0.5468, 0.4973, 0.8574], ["N", 0.5029, 0.0212, 0.6678], ["Al", 0.6795, 0.8135, 0.8259], ["O", 0.4181, 0.9038, 0.7733], ["O", 0.8335, 0.9712, 0.7458], ["N", 0.6026, 0.7699, 0.7882], ["O", 0.838, 0.1883, 0.6655], ["O", 0.0506, 0.1794, 0.8471], ["O", 0.8465, 0.813, 0.8331], ["O", 0.6497, 0.8302, 0.965], ["N", 0.0001, 0.5091, 0.9611], ["O", 0.7647, 0.59, 0.8643], ["O", 0.0084, 0.0902, 0.7933], ["Al", 0.9222, 0.506, 0.7581], ["O", 0.7968, 0.4322, 0.7888], ["O", 0.3417, 0.1892, 0.9629], ["O", 0.9945, 0.0014, 0.9635], ["O", 0.5141, 0.5176, 0.6692], ["O", 0.2554, 0.0305, 0.8454], ["O", 0.7547, 0.9923, 0.8416], ["O", 0.6977, 0.7123, 0.7134], ["O", 0.5145, 0.0483, 0.8521], ["O", 0.8184, 0.264, 0.841], ["O", 0.766, 0.1619, 0.724], ["O", 0.2137, 0.7321, 0.7212], ["Hf", 0.4746, 0.5568, 0.7743], ["O", 0.3361, 0.3235, 0.7868], ["Hf", 0.6787, 0.5176, 0.7021], ["Hf", 0.5573, 0.6943, 0.9318], ["N", 0.9837, 0.9955, 0.67], ["O", 0.8502, 0.016, 0.9002], ["O", 0.1731, 0.8496, 0.6644], ["O", 0.4808, 0.4936, 0.9604], ["N", 0.659, 0.3357, 0.6742], ["Hf", 0.4495, 0.2475, 0.7637], ["Al", 0.3892, 0.8911, 0.9276], ["Al", 0.9023, 0.1621, 0.8215], ["O", 0.345, 0.6692, 0.6662], ["O", 0.4687, 0.9789, 0.9618], ["O", 0.5654, 0.4447, 0.7457], ["N", 0.8439, 0.6771, 0.6693], ["N", 0.4111, 0.1271, 0.7245], ["Hf", 0.1696, 0.5319, 0.9339], ["O", 0.3523, 0.5334, 0.9069], ["Hf", 0.9407, 0.6993, 0.9345], ["O", 0.0988, 0.1635, 0.734], ["Hf", 0.6329, 0.9348, 0.7626], ["Hf", 0.82, 0.3292, 0.9387], ["Hf", 0.2813, 0.9287, 0.7423], ["N", 0.2267, 0.7184, 0.9077], ["N", 0.3845, 0.5571, 0.7328], ["O", 0.0317, 0.3431, 0.9094], ["O", 0.3407, 0.6641, 0.9626]]}, "structure_after_r2scan": {"lattice_angstrom": [[9.228, 5.328, 0.0], [-9.228, 5.328, 0.0], [0.0, 0.0, 43.59]], "sites_fractional": [["Si", 0.0064, 0.5036, 0.629], ["Si", 0.1706, 0.8366, 0.6269], ["Si", 0.9977, 0.9975, 0.6294], ["Si", 0.1684, 0.3326, 0.6296], ["Si", 0.3361, 0.6678, 0.6286], ["Si", 0.3342, 0.1671, 0.6271], ["Si", 0.5042, 0.5027, 0.6298], ["Si", 0.6679, 0.8363, 0.6272], ["Si", 0.5013, 0.0022, 0.6281], ["Si", 0.6697, 0.3344, 0.6316], ["Si", 0.8381, 0.6666, 0.6293], ["Si", 0.8371, 0.1716, 0.6268], ["C", 0.1708, 0.669, 0.6138], ["C", 0.336, 0.0031, 0.6133], ["C", 0.1665, 0.1655, 0.6148], ["C", 0.3354, 0.4991, 0.6152], ["C", 0.5007, 0.8349, 0.6137], ["C", 0.5031, 0.3353, 0.6156], ["C", 0.6697, 0.6677, 0.6145], ["C", 0.8357, 0.0032, 0.6137], ["C", 0.6691, 0.1701, 0.6141], ["C", 0.835, 0.499, 0.6152], ["C", 0.0012, 0.8341, 0.6139], ["C", 0.0052, 0.3364, 0.6143], ["Si", 0.1673, 0.6667, 0.5709], ["Si", 0.3338, 0.0004, 0.5704], ["Si", 0.1661, 0.1659, 0.5711], ["Si", 0.3336, 0.4995, 0.5714], ["Si", 0.4999, 0.8336, 0.5708], ["Si", 0.5012, 0.334, 0.5715], ["Si", 0.6671, 0.6665, 0.5712], ["Si", 0.8339, 0.0004, 0.5707], ["Si", 0.667, 0.1679, 0.571], ["Si", 0.833, 0.4992, 0.5716], ["Si", 0.9996, 0.8333, 0.5709], ["Si", 0.0012, 0.3342, 0.571], ["C", 0.1667, 0.5, 0.5566], ["C", 0.3333, 0.8333, 0.5566], ["C", 0.1667, 1.0, 0.5566], ["C", 0.3333, 0.3333, 0.5566], ["C", 0.5, 0.6667, 0.5566], ["C", 0.5, 0.1667, 0.5566], ["C", 0.6667, 0.5, 0.5566], ["C", 0.8333, 0.8333, 0.5566], ["C", 0.6667, 1.0, 0.5566], ["C", 0.8333, 0.3333, 0.5566], ["C", 0.0, 0.6667, 0.5566], ["C", 0.0, 0.1667, 0.5566], ["Si", 0.1667, 0.5, 0.5132], ["Si", 0.3333, 0.8333, 0.5132], ["Si", 0.1667, 1.0, 0.5132], ["Si", 0.3333, 0.3333, 0.5132], ["Si", 0.5, 0.6667, 0.5132], ["Si", 0.5, 0.1667, 0.5132], ["Si", 0.6667, 0.5, 0.5132], ["Si", 0.8333, 0.8333, 0.5132], ["Si", 0.6667, 1.0, 0.5132], ["Si", 0.8333, 0.3333, 0.5132], ["Si", 0.0, 0.6667, 0.5132], ["Si", 0.0, 0.1667, 0.5132], ["C", 0.1667, 0.6667, 0.4987], ["C", 0.3333, 0.0, 0.4987], ["C", 0.1667, 0.1667, 0.4987], ["C", 0.3333, 0.5, 0.4987], ["C", 0.5, 0.8333, 0.4987], ["C", 0.5, 0.3333, 0.4987], ["C", 0.6667, 0.6667, 0.4987], ["C", 0.8333, 0.0, 0.4987], ["C", 0.6667, 0.1667, 0.4987], ["C", 0.8333, 0.5, 0.4987], ["C", 0.0, 0.8333, 0.4987], ["C", 0.0, 0.3333, 0.4987], ["Si", 0.1667, 0.6667, 0.4554], ["Si", 0.3333, 0.0, 0.4554], ["Si", 0.1667, 0.1667, 0.4554], ["Si", 0.3333, 0.5, 0.4554], ["Si", 0.5, 0.8333, 0.4554], ["Si", 0.5, 0.3333, 0.4554], ["Si", 0.6667, 0.6667, 0.4554], ["Si", 0.8333, 0.0, 0.4554], ["Si", 0.6667, 0.1667, 0.4554], ["Si", 0.8333, 0.5, 0.4554], ["Si", 0.0, 0.8333, 0.4554], ["Si", 0.0, 0.3333, 0.4554], ["C", 1.0, 0.5, 0.4411], ["C", 0.1667, 0.8333, 0.4411], ["C", 0.0, 0.0, 0.4411], ["C", 0.1667, 0.3333, 0.4411], ["C", 0.3333, 0.6667, 0.4411], ["C", 0.3333, 0.1667, 0.4411], ["C", 0.5, 0.5, 0.4411], ["C", 0.6667, 0.8333, 0.4411], ["C", 0.5, 1.0, 0.4411], ["C", 0.6667, 0.3333, 0.4411], ["C", 0.8333, 0.6667, 0.4411], ["C", 0.8333, 0.1667, 0.4411], ["Si", 1.0, 0.5, 0.3976], ["Si", 0.1667, 0.8333, 0.3976], ["Si", 0.0, 0.0, 0.3976], ["Si", 0.1667, 0.3333, 0.3976], ["Si", 0.3333, 0.6667, 0.3976], ["Si", 0.3333, 0.1667, 0.3976], ["Si", 0.5, 0.5, 0.3976], ["Si", 0.6667, 0.8333, 0.3976], ["Si", 0.5, 1.0, 0.3976], ["Si", 0.6667, 0.3333, 0.3976], ["Si", 0.8333, 0.6667, 0.3976], ["Si", 0.8333, 0.1667, 0.3976], ["C", 0.1667, 0.6667, 0.3832], ["C", 0.3333, 0.0, 0.3832], ["C", 0.1667, 0.1667, 0.3832], ["C", 0.3333, 0.5, 0.3832], ["C", 0.5, 0.8333, 0.3832], ["C", 0.5, 0.3333, 0.3832], ["C", 0.6667, 0.6667, 0.3832], ["C", 0.8333, 0.0, 0.3832], ["C", 0.6667, 0.1667, 0.3832], ["C", 0.8333, 0.5, 0.3832], ["C", 0.0, 0.8333, 0.3832], ["C", 0.0, 0.3333, 0.3832], ["H", 0.1667, 0.6667, 0.3586], ["H", 0.3333, 0.0, 0.3586], ["H", 0.1667, 0.1667, 0.3586], ["H", 0.3333, 0.5, 0.3586], ["H", 0.5, 0.8333, 0.3586], ["H", 0.5, 0.3333, 0.3586], ["H", 0.6667, 0.6667, 0.3586], ["H", 0.8333, 0.0, 0.3586], ["H", 0.6667, 0.1667, 0.3586], ["H", 0.8333, 0.5, 0.3586], ["H", 0.0, 0.8333, 0.3586], ["H", 0.0, 0.3333, 0.3586], ["Si", 0.002, 0.5001, 0.9991], ["Si", 0.1588, 0.8284, 0.9982], ["Si", 0.9973, 0.9993, 0.0007], ["Si", 0.1636, 0.3324, 0.0001], ["Si", 0.3348, 0.6659, 0.0], ["Si", 0.3318, 0.1654, 0.9992], ["Si", 0.4933, 0.4921, 0.9989], ["Si", 0.6639, 0.8342, 0.0012], ["Si", 0.4914, 0.9929, 0.9979], ["Si", 0.6618, 0.3291, 0.0005], ["Si", 0.8297, 0.6647, 0.0084], ["Si", 0.8326, 0.1641, 0.999], ["C", 0.167, 0.6668, 0.0138], ["C", 0.3269, 0.996, 0.0131], ["C", 0.1651, 0.1658, 0.0143], ["C", 0.3322, 0.4981, 0.0142], ["C", 0.4976, 0.8322, 0.0148], ["C", 0.4984, 0.3319, 0.0146], ["C", 0.6607, 0.6621, 0.0139], ["C", 0.8311, 0.9982, 0.0149], ["C", 0.662, 0.1616, 0.0132], ["C", 0.8321, 0.4979, 0.0144], ["C", 0.9967, 0.8323, 0.0152], ["C", 0.9977, 0.3324, 0.0147], ["Si", 0.1675, 0.6669, 0.0572], ["Si", 0.3322, 0.9989, 0.0568], ["Si", 0.1664, 0.1669, 0.0574], ["Si", 0.3328, 0.4991, 0.0575], ["Si", 0.4993, 0.8338, 0.0577], ["Si", 0.4991, 0.3327, 0.0576], ["Si", 0.6647, 0.6654, 0.0585], ["Si", 0.833, 0.0007, 0.0578], ["Si", 0.6651, 0.1647, 0.0569], ["Si", 0.8335, 0.4992, 0.0585], ["Si", 0.0004, 0.8339, 0.0587], ["Si", 1.0, 0.3333, 0.0575], ["C", 0.1667, 0.5, 0.0721], ["C", 0.3333, 0.8333, 0.0721], ["C", 0.1667, 1.0, 0.0721], ["C", 0.3333, 0.3333, 0.0721], ["C", 0.5, 0.6667, 0.0721], ["C", 0.5, 0.1667, 0.0721], ["C", 0.6667, 0.5, 0.0721], ["C", 0.8333, 0.8333, 0.0721], ["C", 0.6667, 1.0, 0.0721], ["C", 0.8333, 0.3333, 0.0721], ["C", 0.0, 0.6667, 0.0721], ["C", 0.0, 0.1667, 0.0721], ["Si", 0.1667, 0.5, 0.1155], ["Si", 0.3333, 0.8333, 0.1155], ["Si", 0.1667, 1.0, 0.1155], ["Si", 0.3333, 0.3333, 0.1155], ["Si", 0.5, 0.6667, 0.1155], ["Si", 0.5, 0.1667, 0.1155], ["Si", 0.6667, 0.5, 0.1155], ["Si", 0.8333, 0.8333, 0.1155], ["Si", 0.6667, 1.0, 0.1155], ["Si", 0.8333, 0.3333, 0.1155], ["Si", 0.0, 0.6667, 0.1155], ["Si", 0.0, 0.1667, 0.1155], ["C", 0.1667, 0.6667, 0.13], ["C", 0.3333, 0.0, 0.13], ["C", 0.1667, 0.1667, 0.13], ["C", 0.3333, 0.5, 0.13], ["C", 0.5, 0.8333, 0.13], ["C", 0.5, 0.3333, 0.13], ["C", 0.6667, 0.6667, 0.13], ["C", 0.8333, 0.0, 0.13], ["C", 0.6667, 0.1667, 0.13], ["C", 0.8333, 0.5, 0.13], ["C", 0.0, 0.8333, 0.13], ["C", 0.0, 0.3333, 0.13], ["Si", 0.1667, 0.6667, 0.1733], ["Si", 0.3333, 0.0, 0.1733], ["Si", 0.1667, 0.1667, 0.1733], ["Si", 0.3333, 0.5, 0.1733], ["Si", 0.5, 0.8333, 0.1733], ["Si", 0.5, 0.3333, 0.1733], ["Si", 0.6667, 0.6667, 0.1733], ["Si", 0.8333, 0.0, 0.1733], ["Si", 0.6667, 0.1667, 0.1733], ["Si", 0.8333, 0.5, 0.1733], ["Si", 0.0, 0.8333, 0.1733], ["Si", 0.0, 0.3333, 0.1733], ["C", 1.0, 0.5, 0.1876], ["C", 0.1667, 0.8333, 0.1876], ["C", 0.0, 0.0, 0.1876], ["C", 0.1667, 0.3333, 0.1876], ["C", 0.3333, 0.6667, 0.1876], ["C", 0.3333, 0.1667, 0.1876], ["C", 0.5, 0.5, 0.1876], ["C", 0.6667, 0.8333, 0.1876], ["C", 0.5, 1.0, 0.1876], ["C", 0.6667, 0.3333, 0.1876], ["C", 0.8333, 0.6667, 0.1876], ["C", 0.8333, 0.1667, 0.1876], ["Si", 1.0, 0.5, 0.2311], ["Si", 0.1667, 0.8333, 0.2311], ["Si", 0.0, 0.0, 0.2311], ["Si", 0.1667, 0.3333, 0.2311], ["Si", 0.3333, 0.6667, 0.2311], ["Si", 0.3333, 0.1667, 0.2311], ["Si", 0.5, 0.5, 0.2311], ["Si", 0.6667, 0.8333, 0.2311], ["Si", 0.5, 1.0, 0.2311], ["Si", 0.6667, 0.3333, 0.2311], ["Si", 0.8333, 0.6667, 0.2311], ["Si", 0.8333, 0.1667, 0.2311], ["C", 0.1667, 0.6667, 0.2455], ["C", 0.3333, 0.0, 0.2455], ["C", 0.1667, 0.1667, 0.2455], ["C", 0.3333, 0.5, 0.2455], ["C", 0.5, 0.8333, 0.2455], ["C", 0.5, 0.3333, 0.2455], ["C", 0.6667, 0.6667, 0.2455], ["C", 0.8333, 0.0, 0.2455], ["C", 0.6667, 0.1667, 0.2455], ["C", 0.8333, 0.5, 0.2455], ["C", 0.0, 0.8333, 0.2455], ["C", 0.0, 0.3333, 0.2455], ["H", 0.1667, 0.6667, 0.2701], ["H", 0.3333, 0.0, 0.2701], ["H", 0.1667, 0.1667, 0.2701], ["H", 0.3333, 0.5, 0.2701], ["H", 0.5, 0.8333, 0.2701], ["H", 0.5, 0.3333, 0.2701], ["H", 0.6667, 0.6667, 0.2701], ["H", 0.8333, 0.0, 0.2701], ["H", 0.6667, 0.1667, 0.2701], ["H", 0.8333, 0.5, 0.2701], ["H", 0.0, 0.8333, 0.2701], ["H", 0.0, 0.3333, 0.2701], ["N", 0.8627, 0.5204, 0.7207], ["N", 0.7633, 0.6934, 0.9223], ["Al", 0.7255, 0.2332, 0.805], ["Hf", 0.8773, 0.3511, 0.6969], ["N", 0.2429, 0.005, 0.7814], ["Hf", 0.4442, 0.1669, 0.8735], ["O", 0.1644, 0.3391, 0.9623], ["Hf", 0.9481, 0.1911, 0.7563], ["O", 0.9695, 0.5487, 0.8373], ["O", 0.6196, 0.3131, 0.85], ["O", 0.2071, 0.2119, 0.915], ["Hf", 0.2093, 0.1444, 0.8157], ["N", 0.7673, 0.1018, 0.7873], ["O", 0.5404, 0.8553, 0.7197], ["O", 0.0305, 0.3196, 0.7992], ["N", 0.8489, 0.1699, 0.9599], ["O", 0.1659, 0.313, 0.6675], ["N", 0.0149, 0.3927, 0.7365], ["N", 0.2849, 0.7538, 0.8391], ["Hf", 0.3829, 0.6775, 0.8726], ["O", 0.6097, 0.5125, 0.8116], ["N", 0.5343, 0.8449, 0.9052], ["N", 0.0197, 0.8124, 0.8926], ["O", 0.2177, 0.4836, 0.8545], ["N", 0.3467, 0.2863, 0.8522], ["Al", 0.8219, 0.8216, 0.6835], ["O", 0.5004, 0.3363, 0.9037], ["Hf", 0.9964, 0.921, 0.7603], ["Hf", 0.8194, 0.4021, 0.8677], ["Hf", 0.8363, 0.8066, 0.8808], ["O", 0.3582, 0.9921, 0.9027], ["N", 0.575, 0.6821, 0.8593], ["N", 0.0108, 0.5093, 0.6681], ["Al", 0.483, 0.1584, 0.6846], ["O", 0.0871, 0.8764, 0.7242], ["O", 0.3024, 0.5526, 0.7884], ["O", 0.8927, 0.4969, 0.908], ["Hf", 0.0385, 0.6892, 0.6919], ["Hf", 0.1385, 0.5315, 0.8161], ["O", 0.7155, 0.2118, 0.8983], ["O", 0.9047, 0.7201, 0.7759], ["O", 0.1194, 0.8102, 0.9619], ["Hf", 0.381, 0.9471, 0.8131], ["O", 0.5385, 0.1628, 0.7966], ["Hf", 0.6642, 0.0084, 0.6888], ["Al", 0.382, 0.3125, 0.9351], ["O", 0.0917, 0.6115, 0.7774], ["N", 0.6742, 0.8441, 0.6666], ["Hf", 0.9944, 0.1363, 0.9343], ["Hf", 0.6808, 0.0231, 0.8789], ["Hf", 0.2019, 0.8318, 0.8756], ["Hf", 0.2181, 0.5623, 0.7455], ["Hf", 0.8295, 0.6051, 0.8133], ["O", 0.3345, 0.1658, 0.6662], ["Hf", 0.1893, 0.3057, 0.8762], ["Hf", 0.4909, 0.6661, 0.6948], ["Hf", 0.1558, 0.1499, 0.6905], ["O", 0.6745, 0.3384, 0.9632], ["Hf", 0.5519, 0.4767, 0.8569], ["N", 0.5059, 0.0163, 0.6672], ["Al", 0.685, 0.7939, 0.8254], ["O", 0.4195, 0.8814, 0.7724], ["O", 0.8373, 0.954, 0.7448], ["N", 0.6077, 0.7506, 0.7877], ["O", 0.8365, 0.181, 0.6649], ["O", 0.0565, 0.1608, 0.8466], ["O", 0.8522, 0.7927, 0.8319], ["O", 0.6545, 0.8201, 0.9646], ["N", 0.0001, 0.5034, 0.9597], ["O", 0.7686, 0.5697, 0.8637], ["O", 0.012, 0.0688, 0.7934], ["Al", 0.926, 0.4943, 0.7576], ["O", 0.7986, 0.4101, 0.7877], ["O", 0.3467, 0.1836, 0.9628], ["O", 0.9975, 0.998, 0.9636], ["O", 0.5169, 0.5129, 0.6682], ["O", 0.2672, 0.0134, 0.8443], ["O", 0.7627, 0.9705, 0.8422], ["O", 0.6984, 0.7022, 0.7129], ["O", 0.524, 0.0286, 0.8514], ["O", 0.8242, 0.2415, 0.8408], ["O", 0.7727, 0.1503, 0.7238], ["O", 0.2154, 0.7181, 0.7206], ["Hf", 0.4764, 0.5379, 0.7735], ["O", 0.3406, 0.3052, 0.7864], ["Hf", 0.6825, 0.5082, 0.7018], ["Hf", 0.5703, 0.6831, 0.9316], ["N", 0.9875, 0.9906, 0.6697], ["O", 0.8611, 0.0042, 0.9], ["O", 0.1736, 0.8402, 0.664], ["O", 0.486, 0.4867, 0.9601], ["N", 0.6605, 0.3299, 0.6732], ["Hf", 0.4583, 0.2335, 0.7637], ["Al", 0.3975, 0.8746, 0.9274], ["Al", 0.9079, 0.1394, 0.8209], ["O", 0.3491, 0.6646, 0.6657], ["O", 0.4709, 0.9714, 0.9612], ["O", 0.569, 0.4287, 0.7448], ["N", 0.8473, 0.6721, 0.6691], ["N", 0.4184, 0.1149, 0.7244], ["Hf", 0.1734, 0.5178, 0.9337], ["O", 0.3597, 0.5211, 0.9074], ["Hf", 0.9574, 0.6884, 0.9305], ["O", 0.1002, 0.1513, 0.7337], ["Hf", 0.6371, 0.9151, 0.7621], ["Hf", 0.816, 0.3198, 0.9384], ["Hf", 0.2866, 0.9155, 0.7418], ["N", 0.2328, 0.7046, 0.9071], ["N", 0.3877, 0.5422, 0.7319], ["O", 0.0371, 0.3313, 0.9081], ["O", 0.3413, 0.6602, 0.9621]]}, "definitions": "The barrier for holes is the channel's valence edge less the insulator's, and that for electrons is the insulator's conduction edge less the channel's. By our own rule, the glass's valence edge passes over one filled level for every 20 anions, which in oxides usually puts it 0.2 to 0.7 eV under the highest, and with nitrogen can put it further. Its conduction edge passes over up to as many empty levels that are spread over fewer than ten atoms.", "run_times": ["r²SCAN and HSE06 on the channel's crystal (8 atoms): 8 s on 16 vCPUs (Intel Xeon).", "melt, quench and vibrations of the glass with PET-MAD, 6 runs (106 atoms): 945 to 2,847 s each on 4 vCPUs (AMD EPYC, Intel Xeon).", "r²SCAN relaxation of the glass in the DFT code, 6 runs (106 atoms): 215 to 670 s each on 16 vCPUs (AMD EPYC, Intel Xeon).", "levels of the glass in the DFT code, once with HSE06 and twice with dielectric-dependent PBE0, 6 runs (106 atoms): 436 to 1,176 s each on 16 vCPUs (AMD EPYC, Intel Xeon).", "melt and quench of the insulator on the channel with PET-MAD, 10 runs (279 atoms): 593 to 1,929 s each on 16 vCPUs (AMD EPYC, Intel Xeon).", "r²SCAN relaxation of the stack in the DFT code, 10 runs (375 atoms): 245 to 558 s each on 16 vCPUs (AMD EPYC, Intel Xeon)."]}